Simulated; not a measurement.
{"formula": "HoAuPb", "space_group": "F-43m", "property": "surface energy and work function", "of": {"face": "(1 0 0)", "termination": "half a plane of Au, with HoPb at 1.69 Å beneath it as cut"}, "method": {"name": "r²SCAN on a slab", "program": "our DFT code", "known_error": "In our r²SCAN tests, work functions were 0.2 eV too low on average and up to 0.7 (37 faces of 16 crystals), and five elements' mean surface energies within 21% of measurement; compounds' are untested."}, "notes": ["The surface stress is rough: in our test on one face of a metal, it went from 0.8 to 1.9 N/m with the mesh and the thickness.", "The cut leaves half of one plane on each side, and a face that ends in a whole plane can have very different values.", "The cut breaks 8.8 Au–Pb (2.93 Å), 8.8 Ho–Au (2.93 Å) and 8.8 Ho–Pb (3.38 Å) bonds per nm², for the two new faces together.", "The slab is bare and stoichiometric. A learned potential (PET-OMat) chose its cut and starting positions, from which r²SCAN relaxed it. A reconstruction may have been missed, and no other thickness was tried.", "The values leave out spin–orbit coupling.", "The remaining notes are on the crystal's structure and ground state.", "Ho is calculated as trivalent, with its 4f electrons held in the core, so their moment and levels are left out. Its PAW file is pslibrary's, regenerated with an added f projector that was set by agreement with VASP.", "The ground state's values with spin–orbit coupling are our DFT code's without it, plus the changes that VASP finds in r²SCAN, since our DFT code can't add it with our PAW files that hold 4f electrons in the core."], "caution": "The crystal's structure or ground state is in some doubt; see the notes after the results.", "values": {"surface_energy_J_per_m2": 1.11, "work_function_eV": 3.66, "tensile_surface_stress_averaged_over_directions_N_per_m": 0.4, "outer_atoms_move_out_from_slab_middle_A": {"Au": -0.51}}, "structure": {"cell": {"a": 6.756}, "sites": [["Ho", "4a", 0, 0, 0], ["Au", "4c", 0.25, 0.25, 0.25], ["Pb", "4b", 0.5, 0.5, 0.5]], "relaxed_in": "r²SCAN", "starting_structure": "a measured one from the Crystallography Open Database", "slab": {"atoms": 30, "thickness_A": 16.9, "surface_cell": {"a": 6.76, "b": 6.76, "gamma": 90.0}}}, "ground_state": {"method": "r²SCAN", "program": "our DFT code", "energy_above_hull_meV_per_atom": 0, "magnetic_order_without_4f_moments": "none"}, "notes_on_the_results": {"notes": ["The remaining notes are on the crystal's structure and ground state.", "The ground state's bands, in r²SCAN, touch or overlap only slightly, and that functional can close a real gap."]}, "run_times": {"this_property": ["The learned potential PET-OMat, first guess at the structure, which DFT may not use (3 atoms): 11 s on 4 vCPUs (AMD EPYC).", "The learned potential PET-OMat, screening and relaxations of candidate slabs, 3 runs (at most 112 atoms): from 27 s (1 face) to 2.1 min (8 faces) on 16 vCPUs (AMD EPYC), summing to 3.0 min.", "Our DFT code, r²SCAN relaxation in a fixed cell, 3 runs (cell with vacuum): from 12 s (12 atoms, 64 k-points, 5 steps) to 49 s (21 atoms, 48 k-points, 4 steps) on 16 vCPUs (AMD EPYC), summing to 1.7 min.", "Our DFT code, r²SCAN single point, 2 runs (cell with vacuum): 37 s (21 atoms, 96 k-points) and 42 s (30 atoms, 64 k-points) on 16 vCPUs (AMD EPYC).", "Our DFT code, r²SCAN single point, 4 runs: from 60 s (12 atoms, 144 k-points, cell with vacuum) to 2.1 min (3 atoms, 2,688 k-points) on 4 vCPUs (Intel Xeon), summing to 6.0 min.", "Together these used 2.0 vCPU-hours.", "These runs were for 3 cuts of its faces together."]}}